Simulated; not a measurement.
{"formula": "La3CuGe3", "space_group": "Imm2", "property": "relaxed structure and formation energy", "method": {"name": "r²SCAN", "program": "dft", "known_error": "On alloys and other crystals with few anions or none in our tests, it missed measured formation enthalpies by 0.05 eV per atom and volumes by 1.5% on average. Its competing phases and elements may have used any of our builds. Put on one zero, their energies agreed within 0.13 meV per atom in nine of ten, but about one magnetic run in fifty ended in another state."}, "notes": ["A learned potential took the relaxation's first steps, and DFT finished it. No distortion of lower symmetry was looked for, except any that an order of spins or orbitals brings, so the crystal may be unstable against one.", "The hull is built from a list of measured and predicted phases of these elements, in the same method. Most of those were relaxed by a learned potential and then loosely by DFT, which in a few left the potential's cell as it was.", "In our tests the cohesive energies of 22 transition metals missed by 0.4 eV per atom on average, and a compound carries its elements' errors in proportion.", "The states at the Fermi level are averaged over about 0.1 eV.", "A label such as La1 counts that element's sites, in the structure's order.", "The formation energy is relative to double hcp La, fcc Cu and diamond Ge.", "Our list of phases has no other structure of this formula, so none was compared.", "r²SCAN can give a metal moments that are too large, or that the real one lacks, and can choose the wrong order."], "structure": {"cell": {"a": 4.191, "b": 4.456, "c": 18.772}, "sites": [["La", "2a", 0, 0, 0], ["La", "2a", 0, 0, 0.367], ["La", "2b", 0, 0.5, 0.6842], ["Cu", "2b", 0, 0.5, 0.2519], ["Ge", "2a", 0, 0, 0.542], ["Ge", "2a", 0, 0, 0.8194], ["Ge", "2b", 0, 0.5, 0.1258]], "relaxed_in": "r²SCAN", "before_relaxation": {"source": "a calculated one from the Alexandria database", "space_group": "Imm2", "cell": {"a": 4.213, "b": 4.444, "c": 18.787}, "sites": [["La", "2a", 0, 0, 0], ["La", "2a", 0, 0, 0.3655], ["La", "2b", 0, 0.5, 0.6823], ["Cu", "2b", 0, 0.5, 0.2523], ["Ge", "2a", 0, 0, 0.5395], ["Ge", "2a", 0, 0, 0.8204], ["Ge", "2b", 0, 0.5, 0.1255]]}}, "values": {"formation_energy_eV_per_atom": -0.826, "energy_above_hull_meV_per_atom": 48, "cohesive_energy_eV_per_atom": 4.73, "band_gap_eV": 0.0, "states_at_fermi_level_per_eV_per_atom": 0.46, "unenhanced_sommerfeld_coefficient_mJ_per_K2_per_mol_of_atoms": 1.09, "density_g_per_cm3": 6.61, "volume_Å3_per_atom": 25.04, "magnetic_order": "antiferromagnetic", "kind_of_order_is_decided_in_this_method": true, "net_moment_μB_per_formula_unit": 0.0, "dimensions_of_bonding": 3, "is_polar": true, "nearest_neighbours_Å": {"Cu–Ge": 2.37, "Ge–Ge": 2.62, "La–Cu": 3.1, "La–Ge": 3.16}, "neighbours": {"La1": "7 Ge (4 at 3.16, 2 at 3.25 and 1 at 3.39 Å) and 6 La (4 at 3.95 and 2 at 4.04 Å)", "La2": "2 Cu at 3.10 Å, 5 Ge (4 at 3.19 and 1 at 3.28 Å) and 6 La (4 at 3.95 and 2 at 4.02 Å)", "La3": "8 Ge (4 at 3.25, 2 at 3.38 and 2 at 3.48 Å), 4 Cu at 3.31 Å and 4 La (2 at 4.02 and 2 at 4.04 Å)", "Cu": "3 Ge (1 at 2.37 and 2 at 2.45 Å) and 6 La (2 at 3.10 and 4 at 3.31 Å)", "Ge1": "2 Ge at 2.62 Å (106° apart) and 7 La (4 at 3.16, 1 at 3.28 and 2 at 3.48 Å)", "Ge2": "2 Cu at 2.45 Å (118° apart) and 7 La (4 at 3.19, 2 at 3.38 and 1 at 3.39 Å)", "Ge3": "1 Cu at 2.37 Å, 2 Ge at 2.62 Å and 6 La at 3.25 Å"}, "lowest_mixture_of_other_formulas": [{"formula": "La3Cu2Ge4", "space_group": "C2/m", "share_of_atoms": 0.514, "formation_energy_eV_per_atom": -0.818, "structure_is_from": "Alexandria"}, {"formula": "La4Ge3", "space_group": "I-43d", "share_of_atoms": 0.4, "formation_energy_eV_per_atom": -0.974, "structure_is_by_analogy": true}, {"formula": "LaCuGe", "space_group": "P6_3/mmc", "share_of_atoms": 0.086, "formation_energy_eV_per_atom": -0.743, "structure_is_by_analogy": true}], "energy_above_that_mixture_meV_per_atom": 48}, "notes_on_the_results": {"notes": ["The relaxed crystal is itself among the listed phases, one from Alexandria."]}, "run_times": {"relaxation_and_ground_state": ["The learned potential PET-MAD, first guess at the structure, which DFT may not use (7 atoms): 12 s on 4 vCPUs (Intel Xeon).", "r²SCAN single point, 11 runs: from 12 s (7 atoms, 320 k-points, light settings) to 9.6 min (14 atoms, 160 k-points, spin-polarised, light settings) on 4 vCPUs, summing to 26 min.", "r²SCAN single point, 6 runs (spin-polarised): from 18 s (7 atoms, 512 k-points) to 1.8 min (14 atoms, 200 k-points, light settings) on 16 vCPUs (AMD EPYC), summing to 5.5 min.", "r²SCAN single point (14 atoms, 200 k-points, spin-polarised, light settings): 5 s on one H100 GPU.", "r²SCAN relaxation (7 atoms, 243 k-points, spin-polarised, 5 steps): 62 s on 4 vCPUs (Intel Xeon 6975P-C).", "r²SCAN single point with band energies (14 atoms, 256 k-points, bands at 156 k-points, spin-polarised): 6 s on one H100 GPU.", "Together these used 3.3 vCPU-hours and 11 s of an H100."]}}